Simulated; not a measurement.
{"formula": "Mg4Pd3", "space_group": "R-3", "property": "relaxed structure and formation energy", "method": {"name": "r²SCAN", "program": "dft", "known_error": "On alloys and other crystals with few anions or none in our tests, it missed measured formation enthalpies by 0.05 eV per atom and volumes by 1.5% on average. Its competing phases and elements may have used any of our builds. Put on one zero, their energies agreed within 0.13 meV per atom in nine of ten, but about one magnetic run in fifty ended in another state."}, "notes": ["A learned potential took the relaxation's first steps, and DFT finished it. No distortion of lower symmetry was looked for, except any that an order of spins or orbitals brings, so the crystal may be unstable against one.", "The hull is built from a list of measured and predicted phases of these elements, in the same method. Most of those were relaxed by a learned potential and then loosely by DFT, which in a few left the potential's cell as it was.", "In our tests the cohesive energies of 22 transition metals missed by 0.4 eV per atom on average, and a compound carries its elements' errors in proportion.", "The states at the Fermi level are averaged over about 0.1 eV.", "A label such as Mg1 counts that element's sites, in the structure's order.", "The formation energy is relative to hcp Mg and fcc Pd (ferromagnetic in r²SCAN, unlike the real metal; the moments lower that metal by about 10 meV per Pd atom).", "Our list of phases has no other structure of this formula, so none was compared."], "values": {"formation_energy_eV_per_atom": -0.617, "energy_above_hull_meV_per_atom": 19, "cohesive_energy_eV_per_atom": 3.35, "band_gap_eV": 0.0, "states_at_fermi_level_per_eV_per_atom": 0.31, "unenhanced_sommerfeld_coefficient_mJ_per_K2_per_mol_of_atoms": 0.73, "density_g_per_cm3": 6.04, "volume_Å3_per_atom": 16.35, "magnetic_order": "none", "dimensions_of_bonding": 3, "is_polar": false, "nearest_neighbours_Å": {"Mg–Pd": 2.72, "Mg–Mg": 2.78}, "neighbours": {"Mg1": "8 Mg (2 at 2.78 and 6 at 2.91 Å) and 6 Pd at 3.09 Å", "Mg2": "6 Pd at 2.72 Å and 2 Mg at 2.78 Å", "Mg3": "7 Pd at 2.72 to 2.81 Å and 4 Mg (1 at 2.91, 1 at 3.03 and 2 at 3.05 Å)", "Pd": "9 Mg at 2.72 to 3.09 Å and 1 Pd at 3.13 Å"}, "lowest_mixture_of_other_formulas": [{"formula": "MgPd", "space_group": "Pm-3m", "share_of_atoms": 0.571, "formation_energy_eV_per_atom": -0.717, "structure_is_from": "the Materials Project"}, {"formula": "Mg2Pd", "space_group": "Fd-3m", "share_of_atoms": 0.429, "formation_energy_eV_per_atom": -0.528, "structure_is_from": "the Materials Project"}], "energy_above_that_mixture_meV_per_atom": 19}, "structure": {"cell": {"a": 11.946, "c": 5.556}, "sites": [["Mg", "3a", 0, 0, 0], ["Mg", "3b", 0, 0, 0.5], ["Mg", "18f", 0.051, 0.2505, 0.1757], ["Pd", "18f", 0.05, 0.2323, 0.6797]], "relaxed_in": "r²SCAN", "before_relaxation": {"source": "a calculated one from the Alexandria database", "space_group": "R-3", "cell": {"a": 12.04, "c": 5.61}, "sites": [["Mg", "3a", 0, 0, 0], ["Mg", "3b", 0, 0, 0.5], ["Mg", "18f", 0.0512, 0.2509, 0.1756], ["Pd", "18f", 0.0498, 0.2316, 0.6805]]}}, "notes_on_the_results": {"notes": ["The relaxed crystal is itself among the listed phases, one from Alexandria.", "No lower state came from starting with parallel spins."]}, "run_times": {"relaxation_and_ground_state": ["The learned potential PET-MAD, first guess at the structure, which DFT may not use (14 atoms): 14 s on 4 vCPUs (AMD EPYC).", "r²SCAN single point, 5 runs (14 atoms): from 10 s (135 k-points, light settings) to 35 s (490 k-points) on 4 vCPUs (Intel Xeon), summing to 1.8 min.", "r²SCAN relaxation (14 atoms, 175 k-points, 4 steps): 6 s on 16 vCPUs (AMD EPYC).", "r²SCAN relaxation (14 atoms, 490 k-points, 4 steps): 3 s on one H100 GPU.", "r²SCAN single point with band energies (14 atoms, 250 k-points, bands at 192 k-points): 3 s on one H100 GPU.", "Together these used 9.7 vCPU-minutes and 6 s of an H100."]}}